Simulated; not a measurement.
{"formula": "K2Cd(CN)4", "space_group": "Fd-3m", "property": "relaxed structure and ground state", "method": {"name": "LDA", "program": "dft", "in_general": "The crystal is relaxed with density functional theory in a plane-wave PAW code, using LDA, the local density approximation, with spin. DFT starts from a learned potential's guess (PET-MAD or PET-OMat) where that lies near the starting structure, and from the starting structure too where the guess goes far. A few collinear magnetic orders are tried wherever a moment survives, and the relaxation keeps the starting symmetry unless such an order lowers it. All this is at 0 K, for perfectly ordered crystals, without zero-point energy, spin–orbit coupling, a Hubbard U or long-range dispersion forces.", "caveats": ["Its PAW files were made for PBE, and in tests two programs' LDA formation energies typically differed by 0.01 eV per atom, and by 0.02 in oxides."]}, "values": {"volume_Å3_per_atom": 22.01, "density_g_per_cm3": 2.02, "formation_energy_eV_per_atom": -0.011, "band_gap_eV": 5.84, "least_direct_gap_eV": 5.93, "magnetic_order": "none"}, "structure": {"origin_choice": 2, "cell": {"a": 12.465}, "sites": [["K", "16c", 0, 0, 0], ["Cd", "8b", 0.375, 0.375, 0.375], ["C", "32e", 0.2755, 0.2755, 0.2755], ["N", "32e", 0.2217, 0.2217, 0.2217]], "relaxed_in": "LDA", "starting_structure": "a calculated one from the Materials Project", "before_relaxation": {"space_group": "Fd-3m", "origin_choice": 2, "cell": {"a": 13.063}, "sites": [["K", "16c", 0, 0, 0], ["Cd", "8b", 0.375, 0.375, 0.375], ["C", "32e", 0.2767, 0.2767, 0.2767], ["N", "32e", 0.2249, 0.2249, 0.2249]]}}, "notes_on_the_results": {"notes": ["Relaxed K₂Cd(CN)₄: space group Fd-3m, 22 atoms in the primitive cell, 22.01 Å³ per atom, 2.02 g/cm³", "Neighbours: K has 6 N at 2.81 Å. Cd has 4 C at 2.15 Å [CdC₄ tetrahedron]. C has 1 N at 1.16 Å and 1 Cd at 2.15 Å (N–C–Cd 180°). N has 1 C at 1.16 Å and 3 K at 2.81 Å.", "Formation energy: −0.011 eV per atom, from bcc K (space group Im-3m), hcp Cd (space group P6_3/mmc), graphite (space group P6_3/mmc) and N₂ molecules.", "Magnetism: no moments survive from a start with parallel spins.", "Band gap (LDA): 5.84 eV, indirect, from X to Γ. The least direct gap is 5.93 eV, at X."]}, "run_times": {"this_calculation": ["The learned potential PET-MAD, first guess at the structure, which DFT may not use (22 atoms): 13 s on 4 vCPUs (AMD EPYC).", "LDA single point, 2 runs (22 atoms): 37 s (3×3×3 k-mesh, spin-polarised) and 38 s (5×5×5 k-mesh) on 4 vCPUs (Intel Xeon).", "LDA relaxation (22 atoms, 3×3×3 k-mesh, 6 steps): 45 s on 4 vCPUs (Intel Xeon).", "LDA single point with band energies, 3 runs (22 atoms, 3×3×3 k-mesh): from 14 s (bands at 22 k-points) to 34 s (bands at 18 k-points) on 4 vCPUs (Intel Xeon), summing to 70 s.", "Together these used 14 vCPU-minutes."]}}